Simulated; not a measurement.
{"material": "amorphous SiO₂/largely crystalline HfO₂ with an oxide layer of Ac, at 10.9×10¹⁴ cations/cm²", "family": "thinner and thicker dipole layers between amorphous silica and largely crystalline hafnia", "design": {"dopant": "Ac", "codopant": null, "share": 50, "cations": 12}, "added_cations_1e14_per_cm2": {"Ac": 10.88}, "method": "Learned potentials made this structure. NEP89 quenched the two films, and PET-MAD relaxed them, and then, with every mass set to 25 u, melted the middle of the stack at 5000 K, held it at 3200 K for 4.5 ps, cooled it to 1400 K in 9 ps and then to 100 K, and relaxed it. r²SCAN at 500 eV (PAW, Γ point, dipole correction) then relaxed it for up to 12 steps, towards 0.12 eV/Å. Atoms tagged 0 stayed where the potentials put them, and those tagged 2 moved as one body. The undoped stacks' and crystalline oxides' values were calculated beforehand in the DFT code, with the same PAW files. A threshold shift is the vacuum step of a blank, which is the same stack with a layer of HfO₂, less this stack's. The blank's layer has as many cations as this one. What HSE06 adds to the blank is taken from a blank with eight. No cell was tested for whether bonds still join the silica to the hafnia.", "check_against_measurements": "At this dose the method failed its check. With La, Al and Y, mean shifts from the blank were 0.37 V off, where predicting no shift gives 0.29, though the three came out in the measured order. From the stack with no layer, which wasn't the check's zero, they were 0.20 V off. The measured values were interpolated or scaled from other doses, and the other elements and quantities are unchecked at this one. No measured shift was compared for Ac.", "limits": "There is no silicon channel, gate metal or fixed charge, and the layer was put at the interface by hand. The potentials have no explicit long-range electrostatics. PET-MAD's energies favour large dipoles more than r²SCAN's do, so it probably exaggerates differences between layers. The slab's free faces can set its gap. The melt's height is fixed by an assumed volume for each oxide, which the added thickness mostly repeats.", "note": "This is one small glass. Its step scatters from glass to glass by 0.6 to 1.2 V, depending on the layer, so only the mean of many is a prediction. A state's shares are as the DFT code divides it among the atoms, and another division would give other shares.", "zero_of_the_shifts": "The blank only adds HfO₂ to HfO₂, which should shift nothing, yet its vacuum step lies 0.41 ± 0.05 V from that of the stack with no layer, for an unknown cause. So the zero of these shifts is unsure by about that much, and those from the blank were mostly more negative than the measured ones.", "threshold_shift_of_all_cells_V": {"mean": -0.761, "standard_error": 0.081, "cells": 127, "mean_from_the_stack_with_no_layer": -0.349}, "r2SCAN": {"vacuum_step_hafnia_less_silica_eV": -1.485, "slab_gap_eV": 3.693, "highest_filled_state_shares": {"Si": 0.0, "O": 0.94, "Hf": 0.0, "Ac": 0.06}, "lowest_empty_state_shares": {"Si": 0.0, "O": 0.4, "Hf": 0.6, "Ac": 0.0}, "threshold_shift_V": -0.128, "largest_force_left_eV_per_angstrom": 0.064, "dopants": {"Ac": {"effective_coordination_number": 5.84, "oxygen_bond_angstrom": 2.549, "share_of_its_oxygens_on_Si": 0.44, "share_of_its_oxygens_on_Hf": 0.44}}, "Si_O_Si_bridges": 41, "oxygens_on_one_Si": 14, "O_O_bonds": 0}, "structure_from_the_learned_potentials": {"cell_angstrom": [10.5, 10.5, 32.0], "elements": "Si O Si O O Si Si O Si O O O O Si O Si O O O O Si O Si O O Si Si Si O O O O Si O O Si O O O Si O O O Si O Si O O O O O O O Si Si O O O O O O O Si Si Si O Si O O Si O O Hf Hf Hf Hf Hf O O O Hf Hf O Hf Hf O O O O O O Hf O O O O O O Hf Hf O Hf O O O O O O Hf O O O Hf O Hf O Hf Hf O O O O O Hf O Hf O O O O O Hf Hf O Hf Hf O O O O O O O O O Ac Ac O Ac O Ac O Ac Ac O O O O O O O O Ac Ac O O O Ac O Ac O O Ac Ac", "tags": "111100101001000000000101111000010101001010100010101100110001111111110011222122222111221121121212111112121112121222121121221212121221122121112122111111111111111111111111111111", "positions_angstrom": [[7.962, 5.166, 8.998], [5.045, 3.645, 14.632], [3.146, 0.893, 17.634], [3.68, 6.667, 14.56], [0.617, 8.298, 5.967], [5.634, 7.336, 8.647], [3.823, 3.48, 13.565], [6.863, 6.361, 9.097], [0.579, 1.224, 11.583], [8.092, 10.269, 8.043], [0.619, 5.64, 6.102], [4.996, 8.076, 9.986], [3.835, 1.949, 5.476], [0.667, 4.243, 6.933], [4.625, 6.351, 7.821], [8.202, 0.136, 6.449], [4.425, 3.103, 7.718], [7.179, 9.641, 5.637], [0.771, 4.534, 8.531], [8.822, 2.155, 8.677], [4.677, 1.736, 8.556], [4.403, 2.159, 12.662], [8.435, 2.931, 7.31], [2.394, 8.929, 10.012], [7.821, 3.171, 12.718], [3.149, 6.325, 13.078], [3.634, 1.266, 11.498], [1.352, 7.004, 6.563], [7.817, 1.752, 6.326], [5.42, 7.312, 5.475], [9.778, 3.491, 6.61], [10.223, 8.574, 10.152], [3.579, 0.453, 6.12], [10.096, 2.498, 11.495], [2.006, 3.444, 6.5], [3.727, 8.675, 10.881], [9.753, 10.49, 5.968], [1.272, 7.04, 8.196], [3.511, 7.543, 12.033], [5.799, 8.831, 6.041], [4.079, 10.16, 11.566], [2.869, 7.014, 6.014], [4.605, 1.633, 17.5], [7.788, 0.97, 9.092], [6.238, 1.427, 8.88], [0.658, 9.84, 6.464], [8.333, 4.418, 10.418], [2.009, 0.063, 5.91], [9.278, 6.077, 8.676], [0.725, 9.852, 8.073], [7.951, 0.442, 10.592], [2.113, 1.596, 11.957], [3.978, 0.544, 7.698], [3.627, 3.347, 6.322], [0.12, 6.171, 12.242], [0.699, 0.499, 10.183], [5.976, 8.555, 7.634], [4.214, 4.76, 5.723], [7.401, 4.099, 7.833], [9.578, 1.336, 14.787], [9.528, 7.253, 12.631], [3.942, 1.813, 10.018], [8.97, 3.659, 11.74], [0.361, 6.004, 9.09], [9.791, 10.399, 14.07], [3.722, 4.853, 12.619], [0.895, 9.497, 9.608], [9.907, 4.723, 12.645], [4.566, 9.791, 5.559], [4.319, 6.324, 6.219], [3.231, 9.834, 17.132], [0.6, 6.039, 10.687], [6.828, 4.45, 24.993], [9.416, 2.697, 26.092], [4.165, 9.7, 26.084], [2.419, 4.634, 20.987], [9.418, 9.697, 26.089], [8.269, 0.951, 26.517], [5.419, 6.198, 24.508], [2.697, 6.199, 24.704], [1.582, 4.45, 24.995], [5.149, 6.03, 22.343], [8.295, 0.952, 18.958], [10.489, 2.77, 22.402], [9.415, 6.196, 26.091], [5.459, 4.453, 26.468], [1.158, 7.961, 22.771], [1.331, 4.489, 22.814], [0.209, 7.952, 26.458], [6.392, 9.901, 20.688], [0.953, 6.051, 20.655], [1.582, 7.95, 24.988], [1.334, 0.907, 22.908], [8.267, 4.45, 26.519], [2.826, 0.798, 19.25], [0.208, 4.446, 26.465], [7.72, 4.785, 18.961], [9.088, 7.924, 22.694], [6.184, 6.386, 18.48], [2.507, 0.737, 21.274], [6.66, 0.921, 22.816], [6.831, 7.945, 24.989], [3.476, 6.431, 21.431], [2.694, 2.702, 24.708], [7.57, 7.895, 18.984], [1.496, 2.619, 20.933], [6.32, 6.112, 20.718], [0.17, 2.692, 24.509], [5.494, 2.692, 22.428], [7.949, 6.196, 24.698], [6.198, 7.948, 22.628], [5.416, 2.708, 24.508], [6.832, 0.95, 24.99], [2.694, 9.701, 24.696], [10.358, 9.607, 22.41], [5.458, 0.952, 26.456], [7.944, 0.912, 20.945], [5.273, 9.857, 22.369], [8.268, 7.943, 26.517], [9.293, 4.449, 22.568], [7.944, 2.702, 24.703], [3.018, 7.954, 26.515], [8.928, 9.578, 20.859], [4.165, 2.702, 26.094], [3.62, 9.441, 21.382], [1.579, 0.95, 24.99], [1.005, 9.97, 20.736], [3.018, 0.948, 26.515], [8.923, 6.273, 20.823], [0.167, 9.701, 24.504], [5.459, 7.95, 26.461], [7.749, 7.954, 21.068], [7.905, 4.464, 21.02], [3.018, 4.453, 26.525], [4.167, 6.2, 26.094], [10.369, 6.285, 22.411], [5.418, 9.696, 24.501], [1.482, 6.316, 13.169], [9.363, 1.026, 22.408], [6.603, 4.48, 22.791], [0.174, 6.195, 24.511], [6.406, 7.522, 16.72], [0.208, 0.945, 26.463], [7.941, 9.697, 24.707], [2.471, 4.499, 19.024], [5.642, 9.679, 18.073], [0.222, 1.643, 18.844], [4.545, 7.475, 18.778], [6.702, 5.532, 15.093], [4.175, 4.103, 21.947], [10.176, 5.629, 18.306], [4.168, 1.204, 22.319], [2.359, 8.001, 19.904], [3.285, 4.062, 16.774], [1.97, 1.835, 17.034], [8.838, 6.229, 16.181], [7.008, 0.181, 16.413], [9.901, 3.319, 17.48], [8.292, 9.88, 13.631], [0.1, 0.1, 12.666], [10.492, 9.301, 15.05], [9.265, 2.864, 20.606], [7.158, 2.74, 17.742], [10.393, 3.61, 15.132], [0.532, 7.882, 17.819], [6.644, 2.666, 20.753], [7.747, 3.405, 15.553], [8.292, 8.765, 11.309], [5.636, 4.888, 17.196], [6.949, 1.531, 14.191], [1.314, 5.464, 16.37], [2.453, 3.34, 14.411], [8.631, 8.57, 16.626], [1.829, 7.854, 15.831]]}, "structure_after_r2SCAN": {"cell_angstrom": [10.5, 10.5, 32.0], "elements": "Si O Si O O Si Si O Si O O O O Si O Si O O O O Si O Si O O Si Si Si O O O O Si O O Si O O O Si O O O Si O Si O O O O O O O Si Si O O O O O O O Si Si Si O Si O O Si O O Hf Hf Hf Hf Hf O O O Hf Hf O Hf Hf O O O O O O Hf O O O O O O Hf Hf O Hf O O O O O O Hf O O O Hf O Hf O Hf Hf O O O O O Hf O Hf O O O O O Hf Hf O Hf Hf O O O O O O O O O Ac Ac O Ac O Ac O Ac Ac O O O O O O O O Ac Ac O O O Ac O Ac O O Ac Ac", "tags": "111100101001000000000101111000010101001010100010101100110001111111110011222122222111221121121212111112121112121222121121221212121221122121112122111111111111111111111111111111", "positions_angstrom": [[7.98, 5.191, 8.958], [4.91, 3.678, 14.544], [2.855, 1.006, 17.466], [3.679, 6.608, 14.511], [0.617, 8.298, 5.967], [5.634, 7.336, 8.647], [3.712, 3.516, 13.461], [6.863, 6.361, 9.097], [0.508, 1.21, 11.514], [8.092, 10.269, 8.043], [0.619, 5.64, 6.102], [4.999, 8.097, 9.964], [3.835, 1.949, 5.476], [0.667, 4.243, 6.933], [4.625, 6.351, 7.821], [8.202, 0.136, 6.449], [4.425, 3.103, 7.718], [7.179, 9.641, 5.637], [0.771, 4.534, 8.531], [8.822, 2.155, 8.677], [4.677, 1.736, 8.556], [4.326, 2.189, 12.588], [8.435, 2.931, 7.31], [2.385, 8.929, 10.007], [7.84, 3.292, 12.646], [3.14, 6.335, 13.021], [3.572, 1.259, 11.461], [1.352, 7.004, 6.563], [7.817, 1.752, 6.326], [5.42, 7.312, 5.475], [9.778, 3.491, 6.61], [10.221, 8.528, 10.108], [3.579, 0.453, 6.12], [10.088, 2.516, 11.379], [2.006, 3.444, 6.5], [3.724, 8.693, 10.86], [9.753, 10.49, 5.968], [1.272, 7.04, 8.196], [3.582, 7.57, 12.024], [5.799, 8.831, 6.041], [4.081, 10.172, 11.534], [2.869, 7.014, 6.014], [4.295, 1.783, 17.396], [7.788, 0.97, 9.092], [6.238, 1.427, 8.88], [0.658, 9.84, 6.464], [8.38, 4.466, 10.357], [2.009, 0.063, 5.91], [9.284, 6.092, 8.588], [0.725, 9.852, 8.073], [7.943, 0.492, 10.596], [2.047, 1.505, 11.937], [3.978, 0.544, 7.698], [3.627, 3.347, 6.322], [0.136, 6.206, 12.18], [0.672, 0.5, 10.115], [5.976, 8.555, 7.634], [4.214, 4.76, 5.723], [7.401, 4.099, 7.833], [9.424, 1.432, 14.589], [9.503, 7.235, 12.572], [3.896, 1.812, 9.984], [9.006, 3.696, 11.671], [0.351, 6.015, 9.069], [9.653, 10.463, 13.975], [3.67, 4.879, 12.483], [0.878, 9.481, 9.606], [9.995, 4.73, 12.535], [4.566, 9.791, 5.559], [4.319, 6.324, 6.219], [3.006, 9.968, 16.929], [0.64, 6.064, 10.64], [6.463, 4.664, 24.818], [9.05, 2.911, 25.917], [3.8, 9.913, 25.91], [2.115, 4.841, 20.805], [9.052, 9.91, 25.914], [7.904, 1.164, 26.342], [5.054, 6.412, 24.334], [2.332, 6.413, 24.529], [1.216, 4.664, 24.821], [4.829, 6.24, 22.146], [7.928, 1.064, 18.832], [10.166, 2.961, 22.196], [9.05, 6.409, 25.916], [5.094, 4.666, 26.293], [0.831, 8.168, 22.648], [1.013, 4.677, 22.659], [-0.156, 8.166, 26.283], [6.045, 10.104, 20.535], [0.644, 6.251, 20.503], [1.217, 8.164, 24.813], [1.013, 1.117, 22.745], [7.902, 4.664, 26.345], [2.503, 0.834, 19.081], [-0.157, 4.659, 26.291], [7.452, 5.011, 18.834], [8.771, 8.122, 22.54], [5.936, 6.588, 18.293], [2.175, 0.917, 21.095], [6.324, 1.143, 22.671], [6.466, 8.159, 24.815], [3.16, 6.636, 21.265], [2.329, 2.916, 24.533], [7.317, 8.095, 18.849], [1.172, 2.802, 20.732], [6.015, 6.317, 20.56], [-0.195, 2.906, 24.335], [5.169, 2.91, 22.236], [7.584, 6.41, 24.523], [5.877, 8.156, 22.488], [5.051, 2.922, 24.334], [6.467, 1.164, 24.815], [2.329, 9.914, 24.522], [10.02, 9.811, 22.238], [5.093, 1.165, 26.282], [7.616, 1.129, 20.807], [4.931, 10.065, 22.183], [7.903, 8.156, 26.342], [8.983, 4.647, 22.403], [7.579, 2.915, 24.528], [2.653, 8.167, 26.34], [8.574, 9.799, 20.754], [3.8, 2.915, 25.919], [3.25, 9.626, 21.309], [1.214, 1.163, 24.815], [0.651, 10.16, 20.574], [2.653, 1.162, 26.341], [8.612, 6.478, 20.694], [-0.198, 9.915, 24.329], [5.094, 8.164, 26.286], [7.431, 8.154, 20.898], [7.596, 4.672, 20.847], [2.653, 4.667, 26.35], [3.802, 6.414, 25.919], [10.058, 6.488, 22.228], [5.052, 9.909, 24.326], [1.485, 6.431, 13.094], [9.032, 1.227, 22.298], [6.28, 4.686, 22.644], [-0.191, 6.409, 24.336], [6.183, 7.67, 16.554], [-0.157, 1.159, 26.289], [7.576, 9.911, 24.533], [2.21, 4.739, 18.875], [5.445, 9.882, 17.872], [-0.123, 1.665, 18.646], [4.306, 7.673, 18.624], [6.453, 5.675, 14.956], [3.871, 4.319, 21.753], [9.952, 5.755, 18.147], [3.855, 1.43, 22.076], [2.091, 8.207, 19.666], [3.075, 4.158, 16.601], [1.662, 1.936, 16.884], [8.628, 6.363, 16.026], [6.814, 0.368, 16.21], [9.566, 3.414, 17.41], [8.17, 9.833, 13.637], [-0.085, 0.078, 12.526], [10.425, 9.444, 14.97], [8.92, 3.014, 20.474], [6.889, 2.938, 17.601], [10.122, 3.75, 15.032], [0.325, 8.058, 17.684], [6.314, 2.883, 20.582], [7.552, 3.558, 15.416], [8.279, 8.799, 11.311], [5.378, 5.048, 17.086], [6.803, 1.648, 14.078], [1.09, 5.56, 16.21], [2.314, 3.401, 14.238], [8.459, 8.71, 16.445], [1.703, 7.923, 15.7]]}, "run_times": ["melt and quench of 2 cells with the learned potential PET-MAD, 64 runs (174 atoms): 2,699 to 5,147 s each on 4 vCPUs (AMD EPYC, Intel Xeon).", "r²SCAN relaxation, 128 runs (174 atoms): 419 to 4,135 s each on 16 vCPUs (AMD EPYC, Intel Xeon).", "a step, with no result as it stopped with an error, 8 runs: 7 to 9 s each on 16 vCPUs (AMD EPYC, Intel Xeon)."]}